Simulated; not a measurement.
{"formula": "Hf3Zn3N", "space_group": "Fd-3m", "property": "Bader charges", "method": {"name": "r²SCAN, with Bader's analysis of the density", "program": "our DFT code", "known_error": "In our tests on over 100 crystals, our DFT code's and VASP's mean charges of an element differed by 0.01 e in the median, and by about 0.3 e at most, in perchlorates, where our DFT code's match a calculation with all the electrons."}, "notes": ["Sites are numbered by element in the order of the structure's list, and are given only where an element's atoms differ by 0.05 e or more.", "A Bader charge is not an oxidation state: in a salt it's usually smaller, and in an alloy it also counts how the atoms share the space.", "Our own script averages the atoms' charges, and gives any maximum of the density on a bond between two like atoms of a non-metal or metalloid to those atoms.", "Electrons between the atoms, as in an electride, count as an atom's unless the density has a maximum there.", "The values leave out spin–orbit coupling."], "values": {"mean_charges_e": {"Hf": 1.36, "Zn": -0.7, "N": -2.01}, "charges_of_unlike_sites_e": {"Zn1": -0.58, "Zn2": -0.75}, "mean_basin_volumes_Å3": {"Hf": 14.9, "Zn": 16.7, "N": 11.6}}, "structure": {"origin_choice": 2, "cell": {"a": 11.942}, "sites": [["Hf", "48f", 0.4385, 0.125, 0.125], ["Zn", "16c", 0, 0, 0], ["Zn", "32e", 0.2066, 0.2066, 0.2066], ["N", "16d", 0.5, 0.5, 0.5]], "relaxed_in": "r²SCAN", "starting_structure": "a calculated one from the Materials Project"}, "ground_state": {"method": "r²SCAN", "program": "our DFT code", "energy_above_hull_meV_per_atom": 0, "magnetic_order": "none"}, "run_times": {"this_property": ["Our DFT code, r²SCAN single point with Bader charges (28 atoms, 6×6×6 k-mesh): 29 s on 16 vCPUs (AMD EPYC)."]}}